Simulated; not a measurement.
{"series": "Binding of C₆H₄O₂²⁻, to give Sc(III) with n × catecholate, at a net charge of +3 − 2n", "what_changes": "the number of ligands, n", "about": "These values are gathered from the members' own records, and the series may have further members that aren't given here. A pair of members is compared in the methods that have both. The methods disagree on it if two put it in opposite orders, each by more than any stated margin, and it's otherwise too close to tell if one is within that margin. Signs are counted likewise. A percentage is null where the mean size is within the margin. Agreement between methods doesn't show that they're right.", "quantities": [{"quantity": "log₁₀ K of binding, with 12 outer waters", "methods_and_checks": ["Single points in def2-TZVPD and SMD water, with any CCSD(T) in a local approximation (DLPNO) and near its basis limit, on B3LYP-D4's structures and vibrations of the lowest forms that a learned potential proposed, at 25 °C. Any CCSD(T) has ωB97M-V's outer waters. All methods share their arrangements, which scatter by about 6 kJ/mol a solute, so small differences between members may be chance. Against 553 binding constants that were measured, or follow from measured constants, ωB97M-V's values with 12 outer waters were 2.5 powers of ten off on average (50% of their mean size), with a mean error of +1.8. The other methods' average misses were: PBE0-D3(BJ) 3.3, r²SCAN-D4 2.9, CCSD(T) 2.5 (on 131). Between like-charged cases that differ only in the ion or the ligand, the 2741 changes were off by 67% of their measured mean size, and 92% of the 1754 of a power of ten or more had the right sign. Within one oxidation state, the 2708 changes were off by 67% of their measured mean size, and 92% of the 1736 of a power of ten or more had the right sign. The check of ωB97M-V, whose marks were 2 powers of ten, 50% and 85%, was missed."], "members": [{"member": "n = 1", "note": "[Sc(H₂O)₇]³⁺ + C₆H₄O₂²⁻ ⇌ [Sc(C₆H₄O₂)(H₂O)₄]⁺ + 3 H₂O.", "ωB97M-V": 21.1, "PBE0-D3(BJ)": 23.4, "r²SCAN-D4": 20.0, "CCSD(T)": 21.9}, {"member": "n = 2", "note": "[Sc(C₆H₄O₂)(H₂O)₄]⁺ + C₆H₄O₂²⁻ ⇌ [Sc(C₆H₄O₂)₂(H₂O)₂]⁻ + 2 H₂O.", "ωB97M-V": 15.7, "PBE0-D3(BJ)": 14.8, "r²SCAN-D4": 13.8}], "agreement": {"margin": 0.5, "all methods": {"on_each_member's_sign": {"agree": 2, "disagree": 0}, "on_each_pair's_order": {"agree": 1, "disagree": 0}}, "PBE0-D3(BJ) against ωB97M-V": {"on_each_member's_sign": {"agree": 2, "disagree": 0}, "on_each_pair's_order": {"agree": 1, "disagree": 0}, "mean_difference": 0.7, "mean_absolute_difference_as_percent_of_the_mean_size": 8.7, "mean_absolute_difference_in_changes_between_members_as_percent_of_their_mean_size": 59.3}, "r²SCAN-D4 against ωB97M-V": {"on_each_member's_sign": {"agree": 2, "disagree": 0}, "on_each_pair's_order": {"agree": 1, "disagree": 0}, "mean_difference": -1.5, "mean_absolute_difference_as_percent_of_the_mean_size": 8.2, "mean_absolute_difference_in_changes_between_members_as_percent_of_their_mean_size": 14.8}}}, {"quantity": "log₁₀ K of binding, with no outer waters", "methods_and_checks": ["Single points in def2-TZVPD and SMD water, with any CCSD(T) in a local approximation (DLPNO) and near its basis limit, on B3LYP-D4's structures and vibrations of the lowest forms that a learned potential proposed, at 25 °C. Each species' form was chosen by ωB97M-V, allowing for outer waters, and so needn't be its lowest without them, or in another method. Against 553 binding constants that were measured, or follow from measured constants, ωB97M-V's values with no outer waters were 9.3 powers of ten off on average (185% of their mean size), with a mean error of +9.3. The other methods' average misses were: PBE0-D3(BJ) 10.0, r²SCAN-D4 10.1, LC-ωPBE-D3(BJ) 10.4, CCSD(T) 9.1 (on 188). Between like-charged cases that differ only in the ion or the ligand, the 2741 changes were off by 121% of their measured mean size, and 93% of the 1754 of a power of ten or more had the right sign. Within one oxidation state, the 2708 changes were off by 120% of their measured mean size, and 93% of the 1736 of a power of ten or more had the right sign. The check of ωB97M-V, whose marks were 2 powers of ten, 50% and 85%, was missed."], "members": [{"member": "n = 1", "note": "[Sc(H₂O)₇]³⁺ + C₆H₄O₂²⁻ ⇌ [Sc(C₆H₄O₂)(H₂O)₄]⁺ + 3 H₂O.", "ωB97M-V": 38.7, "PBE0-D3(BJ)": 39.8, "r²SCAN-D4": 38.4, "LC-ωPBE-D3(BJ)": 40.6, "CCSD(T)": 39.6}, {"member": "n = 2", "note": "[Sc(C₆H₄O₂)(H₂O)₄]⁺ + C₆H₄O₂²⁻ ⇌ [Sc(C₆H₄O₂)₂(H₂O)₂]⁻ + 2 H₂O.", "ωB97M-V": 27.3, "PBE0-D3(BJ)": 26.9, "r²SCAN-D4": 26.9, "LC-ωPBE-D3(BJ)": 27.6}], "agreement": {"margin": 0.5, "all methods": {"on_each_member's_sign": {"agree": 2, "disagree": 0}, "on_each_pair's_order": {"agree": 1, "disagree": 0}}, "PBE0-D3(BJ) against ωB97M-V": {"on_each_member's_sign": {"agree": 2, "disagree": 0}, "on_each_pair's_order": {"agree": 1, "disagree": 0}, "mean_difference": 0.35, "mean_absolute_difference_as_percent_of_the_mean_size": 2.3, "mean_absolute_difference_in_changes_between_members_as_percent_of_their_mean_size": 13.2}, "r²SCAN-D4 against ωB97M-V": {"on_each_member's_sign": {"agree": 2, "disagree": 0}, "on_each_pair's_order": {"agree": 1, "disagree": 0}, "mean_difference": -0.35, "mean_absolute_difference_as_percent_of_the_mean_size": 1.1, "mean_absolute_difference_in_changes_between_members_as_percent_of_their_mean_size": 0.9}, "LC-ωPBE-D3(BJ) against ωB97M-V": {"on_each_member's_sign": {"agree": 2, "disagree": 0}, "on_each_pair's_order": {"agree": 1, "disagree": 0}, "mean_difference": 1.1, "mean_absolute_difference_as_percent_of_the_mean_size": 3.3, "mean_absolute_difference_in_changes_between_members_as_percent_of_their_mean_size": 14.0}}}, {"quantity": "the product's shortest bond from the centre to that ligand, in Å", "methods_and_checks": ["B3LYP-D4 in C-PCM water, with no outer waters. Each species' form was chosen by ωB97M-V, allowing for outer waters, and so needn't be its lowest without them, or in another method."], "members": [{"member": "n = 1", "note": "In [Sc(C₆H₄O₂)(H₂O)₄]⁺.", "B3LYP-D4": 2.005}, {"member": "n = 2", "note": "In [Sc(C₆H₄O₂)₂(H₂O)₂]⁻.", "B3LYP-D4": 2.055}]}]}